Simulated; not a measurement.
{"formula": "GeSi", "space_group": "F-43m", "property": "point defect", "of": {"defect": "Fe on Ge's site"}, "method": {"name": "r²SCAN supercell at one k-point, searched from several starting structures in PBEsol, corrected for its size, and set against HSE06's band edges, with the energies of the states that are stable or nearly so from a larger supercell of 128 atoms", "program": "VASP 6.6.1, with our DFT code for the band edges and the permittivity, and pydefect 0.10.1 for the correction", "known_error": "Twenty-nine levels of Ti to Cu, nearly all in tetrahedral semiconductors, were 0.2 eV from measured ones on average, but both in gaps of over 3.5 eV were 0.8 too high; formation energies were 0.5 eV off for Schottky and Frenkel pairs, nearly all in halides, and a like calculation of neutral oxygen vacancies was 0.8 eV off; those tests had no larger supercell. This method failed a later check on 3d metals on a host atom's site, though it would have passed without the cases in Ge. It missed 8 of 35 measured levels, and we allowed at most a fifth. With each missed one put at a band edge, it was off by 19% of the gap on average, and a guess of mid-gap by 23%. That leaves out 10 more, which it hadn't been run for. Of the 19 in hosts other than Ge it missed 1, and was off by 10%, against that guess's 24%."}, "caution": "Some of these results are doubtful; see the notes after them.", "structure": {"cell": {"a": 5.545}, "sites": [["Ge", "4a", 0, 0, 0], ["Si", "4c", 0.25, 0.25, 0.25]], "relaxed_in": "r²SCAN", "starting_structure": "a calculated one from the Materials Project"}, "values": {"host_band_gap_eV": 1.1, "stable_charges": [0, -1, -2], "further_charges_may_be_stable": true, "transition_levels": [{"charges": "0/-1", "above_valence_band_eV": 0.48, "below_conduction_band_eV": 0.62}, {"charges": "-1/-2", "above_valence_band_eV": 1.0, "below_conduction_band_eV": 0.09}], "formation_energy_with_fermi_level_at_valence_band_top_eV": {"0": 3.12, "-1": 3.6, "-2": 4.6, "-3": 6.08}, "formation_energy_with_fermi_level_in_mid_gap_eV": 3.05, "growth_for_these_energies": {"favours_the_defect": "most", "chemical_potentials_from_elements_at_0_K_eV": {"Fe": -0.85, "Ge": 0.0}, "in_equilibrium_with": ["the phases into which the crystal would decompose, in its place", "elemental Ge", "elemental Si", "solid FeSi₂ from the Materials Project"]}, "capture_of_a_carrier": {"charge_before": 0, "captures": "electron", "zero_phonon_line_eV": 0.62, "relaxation_energy_eV": 0.21, "mean_phonon_energy_meV": 28, "huang_rhys_factor": 7.2, "classical_barrier_to_nonradiative_capture_eV": 0.21, "emission_peak_if_radiative_eV": 0.42, "emission_width_at_300_K_eV": 0.25}}, "ground_state": {"method": "r²SCAN", "program": "our DFT code", "energy_above_hull_meV_per_atom": 13, "magnetic_order": "none"}, "notes_on_the_results": {"notes": ["Charges from 0 to −4 were calculated, in a supercell of 54 atoms whose images lie 11.8 Å apart. There, at one mean-value k-point, away from Γ, VASP relaxed 24 defect structures with PBEsol, and then, with r²SCAN, the best at each charge that the defect held. A relaxation stops, often at its first step in the second functional, once it is predicted to gain under 4 meV more in the first or 8 meV in the second, and that gain is counted. One that runs out of steps may have up to 50 meV left. The size correction (after Kumagai and Oba) uses a static permittivity of 13.0.", "Aligned by the mean electrostatic potential, HSE06's valence-band top lies 0.20 eV below r²SCAN's, and its conduction-band bottom 0.13 eV above r²SCAN's, whose gap is 0.78 eV with the supercell's settings. Unless it is said below, a deep level stays put while those edges move, so its depth changes by that edge's shift.", "With r²SCAN, VASP also relaxed the states that are stable or nearly so in a larger supercell, of 128 atoms whose images lie 15.7 Å apart, and corrected them likewise. That changed their energies by −0.04 eV at 0, +0.08 eV at −1 and +0.12 eV at −2. The results include those changes, while the structures, the relaxation that follows a capture and any other state's energy are the first cell's. Counting from the valence-band top, the first cell alone gave (0/−1) at 0.35 eV; (−1/−2) at 0.97 eV. A still larger cell might move (0/−1) by up to as much again, either way.", "At a charge of −2, with two unpaired electrons and 82% of the atoms' spin on one Fe, it has 4 Si at 2.21 to 2.24 Å, where Ge had 4 Si at 2.40 Å. At a charge of −1, with one unpaired electron and 79% of the atoms' spin on one Fe, it has 4 Si at 2.23 Å, where Ge had 4 Si at 2.40 Å. At a charge of 0, it has 4 Si at 2.26 Å, where Ge had 4 Si at 2.40 Å.", "These energies put the crystal 13 meV per atom above its competing phases of other formulas, which is within the functional's error, so it is taken as level with them, which narrows the chemical potentials' range or fixes them.", "At a charge of 0 the defect can capture an electron from the conduction-band bottom, which frees 0.62 eV. The atoms then move, by 2.5 amu^½ Å in mass-weighted distance, and give 0.21 eV to phonons, so the emission peaks at 0.42 eV. By the forces that set off that motion, the phonons' mean energy is 28 meV, and so the Huang–Rhys factor is 7.2. That makes the band 0.18 eV wide at half its height in the cold, and 0.25 eV at 300 K. The two states' parabolas cross 0.21 eV up, which is the classical barrier to capture without light. Any error in HSE06's gap passes into these energies. Stiff modes rule the phonons' mean energy, so the Huang–Rhys factor is a lower bound. This isn't the light of a transition within Fe's own d or f shells, which wasn't calculated. In our tests in GaN, this method's emission peaks were 0.15 to 0.9 eV too low.", "Where Fe has a partly filled d or f shell, its levels are less sure, since r²SCAN misplaces such a shell. The spin isn't settled, since in the first supercell, with three unpaired electrons the charge of −1 lies only about 0.12 eV higher than with one; and with no unpaired electrons the charge of −2 lies only about 0.05 eV higher than with two. No run was made at a positive charge, since the search stops where PBEsol shows no level of the defect's own for more holes, so such a state isn't ruled out. That near the conduction-band bottom, and at so high a charge, (−1/−2) may not lie in the gap at all, given the error of the correction for the cell's size.", "With the Fermi level at the valence-band top, the formation energy is 8.31 eV at a charge of −4. By these runs that charge is never stable, and in a larger cell the defect may not keep it.", "At a charge of −3, where it isn't stable, the last carriers may be the band's own, which only so small a cell holds near the defect. The level (−1/−2) lies inside r²SCAN's own conduction band, and would leave the gap if it moved with that edge to HSE06's. Only the nearest neighbours are listed, so longer bonds may be left out.", "Another form of this crystal is 5 meV per atom lower, so this one may be unstable to a distortion that this supercell can't hold.", "The functionals r²SCAN, HSE06 and DD-RSH-CAM disagree on whether this defect can turn negative (an acceptor level): in r²SCAN and HSE06 it is stable at a charge of 0, −1 and −2; in DD-RSH-CAM at 0. A level counts here however deep it is, and needn't dope the crystal. Further charges may be stable in each. Of the levels that can be compared, (0/−1) differs most: r²SCAN and HSE06 put it 44% and 13% of the way up their gaps, and differ by 31% of the gap. These results aren't independent: each hybrid starts from r²SCAN's structures and spins and tries no other charge, and r²SCAN takes HSE06's band edges.", "Across a series of dopants on Ge's site in this crystal, r²SCAN, HSE06 and DD-RSH-CAM mostly agree on the trend of the levels that all three give as values. Among 18 dopants, 131 pairs of those levels have the same charges and lie at least 5% of the gap apart in some functional, and all three put 125 of these pairs in the same order. That leaves out any level that one of them doesn't settle, on which they may agree less. On whether a dopant can turn positive, negative, both or neither anywhere in the gap, they agree for 22 of the 24 whose stable charges all three give.", "The remaining notes are on the crystal's structure and ground state.", "At its size, the gap in r²SCAN is typically 20 to 40% too narrow, by our tests, and can be under half the real one."]}, "run_times": {"this_property": ["Our DFT code, r²SCAN single point (2 atoms, 6×6×6 k-mesh): 2 s on 4 vCPUs (AMD EPYC 9R05).", "Our DFT code, HSE06 single point with band energies (2 atoms, 7×7×7 k-mesh, bands at 3 k-points): 6 s on 16 vCPUs (AMD EPYC).", "Our DFT code, r²SCAN single point with band energies (2 atoms, 432 k-points, bands at 4 k-points): 3 s on 4 vCPUs (Intel Xeon 6975P-C).", "Our DFT code, r²SCAN DFPT Γ-point phonons, permittivity and Born charges with their ground state (2 atoms, 7×7×7 k-mesh, 10×10×10 k-mesh for the density and further k-points of its own for the field's response): 12 s on 4 vCPUs (Intel Xeon 6975P-C).", "pydefect, finite-size charge corrections, 29 runs: 1 to 3 s each on 4 vCPUs (AMD EPYC), summing to 55 s.", "Its runs, timed or not, include those on the perfect crystal, and any on an element, but not those behind its hull of competing phases."]}}